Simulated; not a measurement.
{"material": "amorphous Si₇₃C₂₇ at 2.199 g/cm³", "family": "covalent amorphous films", "design": {"base": "Si", "second": "C", "second_percent": 27, "third": null, "third_percent": 0, "fourth": null, "fourth_percent": 0, "packing": 90}, "nominal_atomic_percent": {"C": 27.0, "Si": 73.0}, "method": "One cell of this glass, which learned potentials quenched from the melt and DFT then relaxed. One cell's values scatter about the glass's. Springs hindered gas molecules from forming while it was hot, and where there is Si they also hinder any O from bonding to C or H. The density is an input. So fast a quench leaves far more dangling bonds than a real film has, and the composition may really crystallise or unmix. VASP then calculated the cells in r²SCAN+rVV10 at one k-point, without spin. A learned potential proposes how the ions follow a strain or a field, and directions in which it slides are pinned. That can leave one cell's modulus a fifth too high. The moduli are Voigt's averages, an upper bound. Neighbours are counted within 0.4 Å of the sum of their covalent radii but not across four-membered rings, and their means are over the atoms other than hydrogen. The mean bond length averages each kind of bond's median, and leaves out bonds to hydrogen. The formation energy is from the elements' crystals and molecules, with no correction. The electrons' responses are plain r²SCAN's. The spectrum is of independent electrons on a finer mesh, with the empty bands raised by HSE06's shift. The index is at 633 nm, from ε∞ in a finite field, with that spectrum's dispersion.", "check_against_measurements": {"summary": "Against measurements on deposited films, at their measured densities, this method's mean error, and its root-mean-square error in a change, were: Young's modulus 15% high and 31% (9 cases, and 4 with no value); index 31% high and 76% (10 cases, and 7 with no value); dielectric constant κ 4% low and 23% (13 cases, and 1 with no value). Over amorphous materials of all sorts, they were 1% high and 2% for 50 bond lengths, and 1% high and 13% for 53 coordination numbers. The index did no better than predicting no change. No formation energy or thermal conductivity was compared.", "properties": {"Young's modulus": {"bar": "missed, with an error in a change of 31%, against a bar of 22% and 143% for predicting no change", "least_change_taken_as_resolved": "37%"}, "dielectric constant κ": {"bar": "missed, with an error in a change of 23%, against a bar of 15% and 40% for predicting no change", "least_change_taken_as_resolved": "27%"}, "mean bond length": {"bar": "missed, with an error in a change of 2.7% among films, against a bar of 2% and 22% for predicting no change", "least_change_taken_as_resolved": "4%"}, "mean coordination number": {"bar": "missed, with an error in a change of 13% (15% among films), against a bar of 10% and 69% for predicting no change", "least_change_taken_as_resolved": "17%"}}, "failed": {"refractive index": "an error in a change of 76%, against a bar of 3.5% and 18% for predicting no change"}}, "atoms_in_the_cell": {"C": 27, "Si": 73}, "density_g_per_cm3": 2.199, "youngs_modulus_gpa": 113.5, "mean_coordination": 3.76, "mean_bond_length_angstrom": 2.138, "formation_energy_ev_per_atom": 0.359, "pressure_gpa": -5.505, "bulk_modulus_gpa": 58.499, "shear_modulus_gpa": 48.231, "hse06_gap_between_levels_at_gamma_ev": 0.378, "failures": ["It gave no response to a field. Its gap in r²SCAN is under 0.25 eV, which is too narrow for a finite field."], "structure_from_the_learned_potential": {"cubic_cell_side_angstrom": 12.149, "positions_angstrom": {"C": [[8.092, 0.753, 7.738], [11.544, 8.684, 3.111], [2.874, 2.333, 5.092], [9.25, 7.784, 4.325], [6.462, 11.116, 0.63], [7.715, 6.879, 0.446], [6.581, 0.602, 10.331], [11.814, 10.5, 0.666], [12.014, 3.714, 4.339], [9.095, 2.439, 10.193], [9.918, 0.445, 2.129], [9.279, 11.826, 11.51], [8.234, 9.095, 10.864], [9.562, 1.682, 5.07], [9.122, 4.763, 4.872], [1.172, 8.188, 10.938], [6.469, 2.96, 8.377], [10.839, 5.812, 2.574], [9.598, 10.873, 4.442], [7.012, 2.327, 0.285], [0.188, 1.053, 3.87], [9.281, 3.528, 1.097], [11.015, 9.798, 9.871], [10.646, 7.828, 0.186], [1.075, 6.551, 1.321], [2.936, 10.562, 7.058], [8.905, 9.703, 1.694]], "Si": [[9.759, 9.31, 3.331], [6.44, 9.695, 11.372], [4.116, 5.998, 0.145], [4.194, 11.123, 5.716], [11.734, 9.135, 11.523], [11.552, 7.316, 1.762], [3.926, 2.58, 3.575], [9.803, 0.906, 6.825], [10.308, 1.954, 1.233], [10.405, 0.415, 3.879], [2.139, 9.642, 10.035], [7.706, 1.737, 9.261], [0.934, 11.925, 0.393], [4.868, 3.003, 9.488], [10.56, 6.22, 11.357], [3.741, 0.223, 3.011], [9.274, 6.02, 3.554], [5.496, 1.759, 11.439], [8.473, 7.746, 9.536], [10.201, 1.292, 11.067], [0.314, 10.955, 9.294], [6.546, 1.698, 6.901], [9.946, 10.717, 6.291], [5.937, 8.08, 2.899], [10.733, 4.723, 1.072], [1.028, 11.103, 6.96], [4.04, 5.144, 10.1], [1.074, 2.588, 9.1], [7.416, 5.066, 5.452], [7.161, 10.277, 2.176], [3.578, 8.205, 3.613], [3.202, 1.589, 8.502], [7.699, 11.328, 4.283], [7.43, 3.493, 1.761], [7.677, 1.568, 4.808], [10.865, 8.241, 8.769], [0.294, 6.76, 9.962], [7.53, 0.33, 11.929], [8.391, 3.356, 11.564], [11.971, 2.576, 2.862], [5.935, 7.571, 0.489], [3.634, 11.329, 8.674], [10.007, 11.163, 0.999], [1.326, 12.135, 2.809], [0.253, 0.852, 10.502], [2.071, 6.231, 2.942], [6.367, 3.291, 3.898], [6.593, 10.039, 5.963], [8.885, 8.374, 0.356], [4.749, 12.027, 0.746], [11.203, 7.721, 4.778], [7.93, 11.033, 7.974], [2.232, 8.891, 7.583], [9.259, 10.496, 10.146], [1.628, 4.742, 10.24], [8.098, 5.751, 11.125], [6.621, 6.29, 9.273], [5.956, 11.164, 9.496], [7.419, 7.713, 4.923], [10.313, 3.444, 5.25], [11.668, 9.098, 6.676], [3.971, 1.397, 6.281], [3.132, 4.391, 1.915], [2.204, 7.514, 0.225], [7.399, 5.943, 2.036], [2.965, 10.772, 12.071], [12.132, 5.559, 3.971], [0.979, 2.278, 5.184], [11.696, 2.393, 7.18], [7.128, 4.59, 7.785], [0.546, 9.937, 2.301], [2.729, 9.243, 1.69], [1.046, 4.749, 0.608]]}}, "structure_relaxed_by_dft": {"cubic_cell_side_angstrom": 12.149, "positions_angstrom": {"C": [[8.073, 0.732, 7.73], [11.512, 8.689, 3.136], [2.822, 2.423, 5.118], [9.205, 7.774, 4.299], [6.452, 11.114, 0.601], [7.721, 6.881, 0.419], [6.581, 0.606, 10.313], [11.792, 10.529, 0.682], [11.965, 3.739, 4.372], [9.106, 2.462, 10.168], [9.824, 0.462, 2.124], [9.269, 11.832, 11.515], [8.255, 9.087, 10.851], [9.512, 1.701, 5.069], [9.063, 4.769, 4.878], [1.178, 8.187, 10.972], [6.431, 2.957, 8.383], [10.808, 5.82, 2.587], [9.579, 10.883, 4.433], [7.011, 2.324, 0.248], [0.164, 1.094, 3.859], [9.248, 3.574, 1.077], [11.048, 9.812, 9.887], [10.649, 7.833, 0.212], [1.069, 6.55, 1.388], [3.146, 10.565, 6.866], [8.887, 9.71, 1.692]], "Si": [[9.73, 9.311, 3.325], [6.455, 9.692, 11.343], [4.099, 5.969, 0.05], [4.145, 10.284, 5.215], [11.739, 9.143, 11.559], [11.536, 7.327, 1.795], [3.897, 2.556, 3.546], [9.77, 0.929, 6.824], [10.283, 1.975, 1.258], [10.369, 0.461, 3.857], [2.144, 9.665, 10.146], [7.705, 1.738, 9.259], [0.917, 11.969, 0.417], [4.823, 3.031, 9.55], [10.563, 6.242, 11.346], [3.743, 0.195, 3.025], [9.246, 6.007, 3.556], [5.489, 1.753, 11.435], [8.565, 7.759, 9.5], [10.182, 1.301, 11.085], [0.338, 10.979, 9.366], [6.539, 1.705, 6.898], [9.976, 10.762, 6.258], [5.969, 8.183, 2.841], [10.698, 4.745, 1.076], [1.355, 10.173, 7.386], [3.877, 5.163, 10.016], [0.961, 2.632, 9.146], [7.331, 5.031, 5.402], [7.152, 10.31, 2.154], [3.673, 8.391, 3.566], [3.094, 1.671, 8.61], [7.681, 11.362, 4.245], [7.384, 3.476, 1.726], [7.623, 1.596, 4.803], [10.889, 8.241, 8.785], [0.291, 6.762, 9.97], [7.531, 0.331, 11.918], [8.378, 3.379, 11.532], [11.965, 2.66, 2.814], [5.92, 7.544, 0.457], [3.868, 11.518, 8.343], [9.986, 11.175, 1.01], [1.298, 0.001, 2.822], [0.224, 0.873, 10.514], [2.041, 6.224, 3.03], [6.305, 3.278, 3.846], [6.608, 9.908, 5.822], [8.89, 8.382, 0.365], [4.74, 12.039, 0.732], [11.142, 7.69, 4.772], [7.973, 11.004, 7.982], [3.437, 8.996, 8.17], [9.291, 10.498, 10.17], [1.563, 4.707, 10.299], [8.106, 5.766, 11.072], [6.731, 6.372, 9.186], [6.002, 11.181, 9.442], [7.392, 7.687, 4.882], [10.258, 3.463, 5.271], [11.536, 9.039, 6.643], [3.889, 1.882, 6.445], [3.1, 4.374, 1.957], [2.204, 7.476, 0.26], [7.438, 5.885, 1.958], [2.938, 10.81, 12.096], [12.081, 5.571, 4.012], [0.892, 2.326, 5.191], [11.621, 2.451, 7.206], [7.101, 4.587, 7.773], [0.507, 9.953, 2.324], [2.653, 9.264, 1.665], [0.998, 4.707, 0.709]]}}, "run_times": ["melt and quenches on learned NEPs in LAMMPS, and an anneal on PET-MAD-S 1.6, 6 runs (100 atoms): 2,078 to 3,141 s each on 4 vCPUs (Intel Xeon).", "r²SCAN+rVV10 relaxation in VASP, 6 runs (100 atoms): 343 to 1,399 s each on 16 vCPUs (AMD EPYC, Intel Xeon).", "r²SCAN response to a field in VASP, with no result, 2 runs: 51 to 95 s each on 16 vCPUs (AMD EPYC, Intel Xeon).", "r²SCAN+rVV10 elastic constants in VASP, 6 runs (100 atoms): 679 to 1,613 s each on 16 vCPUs (AMD EPYC, Intel Xeon).", "HSE06 levels in VASP, 4 runs (100 atoms): 94 to 148 s each on 16 vCPUs (AMD EPYC, Intel Xeon).", "r²SCAN optical spectrum in VASP, 4 runs (100 atoms): 317 to 697 s each on 16 vCPUs (AMD EPYC, Intel Xeon).", "r²SCAN response to a field in VASP, 2 runs (100 atoms): 1,521 to 2,594 s each on 16 vCPUs (AMD EPYC).", "r²SCAN+rVV10 force constants in VASP, 2 runs (100 atoms): 415 to 489 s each on 16 vCPUs (AMD EPYC, Intel Xeon)."]}